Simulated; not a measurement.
{"formula": "Cu7Zn3", "space_group": "C2/m", "property": "electric field gradients and quadrupole couplings", "method": {"name": "r²SCAN", "program": "dft", "known_error": "In our tests on 74 crystals, 83 quadrupole couplings of various elements lay typically 10% from the measured ones, and within 25% four times in five, though small ones can be far off."}, "notes": ["The gradients are for atoms at rest. Vzz is the tensor's principal value of largest size. A coupling is the size of eQVzz/h, for the isotope's tabulated quadrupole moment Q (Stone, IAEA, INDC(NDS)-0833, 2021). A site's number counts its element's sites in the structure's order."], "caution": "Some of these results are doubtful; see the notes after them.", "values": {"sites": {"Cu1": {"Vzz_1e21_V_per_m2": -1.98, "asymmetry": 0.25, "Vzz_axis": "along b", "isotope": "63Cu", "quadrupole_coupling_size_MHz": 10.5, "highest_NQR_line_MHz": 5.31}, "Cu2": {"Vzz_1e21_V_per_m2": 1.38, "asymmetry": 0.39, "Vzz_axis": "at 25° to its shortest bond (to Zn)", "isotope": "63Cu", "quadrupole_coupling_size_MHz": 7.34, "highest_NQR_line_MHz": 3.76}, "Cu3": {"Vzz_1e21_V_per_m2": -1.76, "asymmetry": 0.44, "Vzz_axis": "at 57° to its shortest bond (to Cu)", "isotope": "63Cu", "quadrupole_coupling_size_MHz": 9.36, "highest_NQR_line_MHz": 4.83}, "Cu4": {"Vzz_1e21_V_per_m2": -1.67, "asymmetry": 0.03, "Vzz_axis": "at 43° to its shortest bond (to Cu)", "isotope": "63Cu", "quadrupole_coupling_size_MHz": 8.89, "highest_NQR_line_MHz": 4.45}, "Zn1": {"Vzz_1e21_V_per_m2": 0.3, "asymmetry": 0.09, "isotope": "67Zn", "quadrupole_coupling_size_MHz": 0.89, "highest_NQR_line_MHz": 0.267}, "Zn2": {"Vzz_1e21_V_per_m2": -0.81, "asymmetry": 0.14, "isotope": "67Zn", "quadrupole_coupling_size_MHz": 2.39, "highest_NQR_line_MHz": 0.716}}}, "structure": {"cell": {"a": 13.103, "b": 3.659, "c": 5.126, "beta": 101.98}, "sites": [["Cu", "2a", 0, 0, 0], ["Cu", "4i", 0.2, 0, 0.6013], ["Cu", "4i", 0.4001, 0, 0.1964], ["Cu", "4i", 0.4012, 0, 0.6976], ["Zn", "2c", 0, 0, 0.5], ["Zn", "4i", 0.1985, 0, 0.1079]], "relaxed_in": "r²SCAN", "starting_structure": "a calculated one from the Alexandria database"}, "ground_state": {"method": "r²SCAN", "program": "dft", "energy_above_hull_meV_per_atom": 2, "magnetic_order": "none"}, "notes_on_the_results": {"notes": ["By Löwdin's projections, Cu1's d orbitals hold 9.81 electrons, and dxy + dx²−y² − (dxz + dyz)/2 − dz² is 0.00, with z along the axis of Vzz; Cu3's d orbitals hold 9.82 electrons, and dxy + dx²−y² − (dxz + dyz)/2 − dz² is 0.00, with z along the axis of Vzz; Cu4's d orbitals hold 9.81 electrons, and dxy + dx²−y² − (dxz + dyz)/2 − dz² is 0.00, with z along the axis of Vzz. These counts move charge from anions to cations, so they compare only between sites with like neighbours, and to about 0.03 electron. A positive imbalance makes Vzz more positive, but uneven p orbitals, which aren't counted, often outweigh it.", "At Zn1 and Zn2, a coarser mesh of k-points may change the gradient by up to a quarter, or by 0.04 × 10²¹ V/m² where it is small."]}, "run_times": {"this_property": ["r²SCAN single point with electric field gradients, 2 runs (10 atoms): 30 s (1,600 k-points) and 60 s (3,600 k-points) on 16 vCPUs (AMD EPYC).", "r²SCAN single point (10 atoms, 768 k-points): 25 s on 16 vCPUs (AMD EPYC).", "Together these used 31 vCPU-minutes."]}}